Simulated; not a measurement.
{"formula": "CsTl2CrCl6", "space_group": "P2_1/c", "property": "magnetic ground state among collinear orders", "method": {"name": "r²SCAN+U+rVV10 (U = 1 eV on Cr)", "program": "dft", "known_error": "On oxides and halides with a U in our tests, it told rightly whether a magnet has a net moment or is an antiferromagnet in 158 of 184, missed measured ordered moments by 0.3 μB on average, and gave an order to 10 of 11 that really have none. Its competing phases and elements may have used any of our builds. Put on one zero, their energies agreed within 0.13 meV per atom in nine of ten, but about one magnetic run in fifty ended in another state."}, "notes": ["The moments are spins alone, and a site's is that within a sphere whose radius is about 0.4 of its atom's shortest bond.", "The values with spin–orbit coupling rest on a further run, with no atom moved and the spins started along c. All the others leave it out.", "In our tests on five chlorides and bromides, the gap in r²SCAN with a U was up to 1.5 eV too narrow."], "caution": "Some of these results are doubtful; see the notes after them.", "structure": {"cell": {"a": 6.99, "b": 8.48, "c": 11.571, "beta": 121.15}, "sites": [["Cs", "2a", 0, 0, 0], ["Tl", "4e", 0.2142, 0.0566, 0.7451], ["Cr", "2d", 0.5, 0, 0.5], ["Cl", "4e", 0.1904, 0.1432, 0.4763], ["Cl", "4e", 0.2594, 0.713, 0.8782], ["Cl", "4e", 0.4456, 0.1139, 0.2992]], "relaxed_in": "r²SCAN+U+rVV10 (U = 1 eV on Cr)", "starting_structure": "a calculated one from the Alexandria database"}, "values": {"magnetic_order": "ferromagnetic", "kind_of_order_is_decided_in_this_method": false, "net_moment_μB_per_formula_unit": 3.0, "magnetisation_T": 0.12, "site_moments_μB": {"Cr": 2.74}, "with_spin_orbit": {"sizes_of_spin_moments_μB": {"Cr": 2.74}, "net_spin_moment_μB_per_formula_unit": 3.0}, "without_it_on_the_same_k_points": {"sizes_of_spin_moments_μB": {"Cr": 2.74}, "net_spin_moment_μB_per_formula_unit": 3.0}, "list_of_orders": [{"order": "parallel spins", "energy_meV_per_magnetic_atom": 0}, {"order": "spins opposed in all of the Cr–Cr pairs at 6.99 Å and none at 7.17 Å", "energy_meV_per_magnetic_atom": 0.3}, {"order": "spins opposed in none of the Cr–Cr pairs at 6.99 Å and half at 7.17 Å", "energy_meV_per_magnetic_atom": 0.7}, {"order": "spins opposed in all of the Cr–Cr pairs at 6.99 Å and half at 7.17 Å", "energy_meV_per_magnetic_atom": 1.0}]}, "ground_state": {"method": "r²SCAN+U+rVV10", "program": "dft", "energy_above_hull_meV_per_atom": 49}, "notes_on_the_results": {"notes": ["By their coarse meshes of k-points, the list's energies can be several meV off.", "The magnetic order is undecided, since the lowest states are too close to rank with confidence. One of them has opposed spins and no net moment, and the values are for another.", "This is the lowest state found from 12 collinear starts. The list's distances and energies, per Cr, are from rougher runs with fewer k-points, on the structure relaxed from parallel spins. With the full k-points, and relaxed only where that promised a gain, the best other state lies 0.3 meV per Cr higher. The gap depends on the order: in r²SCAN+U+rVV10 and on the same k-points, another state, with opposed spins and no net moment, has a gap that is 0.18 eV wider. The list leaves out further states, from +1.0 up."]}}